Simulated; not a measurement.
{"material": "amorphous SiO₂/largely crystalline HfO₂ with an oxide layer of 75% Dy and 25% Ce", "family": "dipole layers between amorphous silica and largely crystalline hafnia", "design": {"dopant": "Ce", "codopant": "Dy", "share": 75}, "added_cations_1e14_per_cm2": {"Ce": 1.81, "Dy": 5.44}, "method": "Learned potentials made this structure. NEP89 quenched the two films, and PET-MAD relaxed them, and then, with every mass set to 25 u, melted the middle of the stack at 5000 K, held it at 3200 K for 4.5 ps, cooled it to 1400 K in 9 ps and then to 100 K, and relaxed it. r²SCAN in our DFT code at 500 eV (PAW, Γ point, dipole correction) then relaxed it for up to 12 steps, towards 0.12 eV/Å. Atoms tagged 0 stayed where the potentials put them, and those tagged 2 moved as one body. The undoped stacks' and crystalline oxides' values were calculated beforehand in our DFT code, with the same PAW files. A threshold shift is the vacuum step of a blank, which is the same stack with a layer of HfO₂, less this stack's. The learned potential is poor for open 4f shells, so it melted Y in place of Dy, and only the DFT relaxation tells the two apart. There Dy is trivalent, with its 4f electrons held in the core, so their levels are left out of the gap.", "check_against_measurements": "This method missed its check: for six elements, differences between mean shifts were 0.32 V off, where 0.25 was allowed and predicting no change gives 0.44. That supports a large change's direction, and not its size. The other quantities are unchecked. No measured shift was compared for Ce. Measured with Dy alone, in other stacks: about −0.25 V from a 1 nm cap, of which an unknown share reached the interface (Van Elshocht et al., Journal of Vacuum Science and Technology B 27, 209, 2009).", "limits": "There is no silicon channel, gate metal or fixed charge, and the layer was put at the interface by hand. The potentials have no explicit long-range electrostatics. PET-MAD's energies favour large dipoles more than r²SCAN's do, so it probably exaggerates differences between layers. The slab's free faces can set its gap. The melt's height is fixed by an assumed volume for each oxide, which the added thickness mostly repeats.", "note": "This is one small glass. Its step scatters from glass to glass by 0.6 to 1.2 V, depending on the layer, so only the mean of many is a prediction. A state's shares are as our DFT code divides it among the atoms, and another division would give other shares.", "caution": "Some of these results are doubtful; see the notes after them.", "zero_of_the_shifts": "The blank only adds HfO₂ to HfO₂, which should shift nothing, yet its vacuum step lies 0.26 ± 0.05 V from that of the stack with no layer, for an unknown cause. So the zero of these shifts is unsure by about that much, and those from the blank were mostly more negative than the measured ones.", "threshold_shift_of_all_cells_V": {"mean": -0.515, "standard_error": 0.065, "cells": 123, "mean_from_the_stack_with_no_layer": -0.246}, "r2SCAN": {"vacuum_step_hafnia_less_silica_eV": 0.008, "slab_gap_eV": 1.585, "highest_filled_state_shares": {"Si": 0.0, "O": 0.95, "Hf": 0.04, "Dy": 0.0, "Ce": 0.0}, "lowest_empty_state_shares": {"Si": 0.0, "O": 0.05, "Hf": 0.0, "Dy": 0.0, "Ce": 0.95}, "threshold_shift_V": -1.536, "largest_force_left_eV_per_angstrom": 0.113, "dopants": {"Ce": {"effective_coordination_number": 3.54, "oxygen_bond_angstrom": 2.113, "share_of_its_oxygens_on_Si": 0.29, "share_of_its_oxygens_on_Hf": 0.43}, "Dy": {"effective_coordination_number": 5.66, "oxygen_bond_angstrom": 2.28, "share_of_its_oxygens_on_Si": 0.35, "share_of_its_oxygens_on_Hf": 0.62}}, "Si_O_Si_bridges": 42, "oxygens_on_one_Si": 11, "O_O_bonds": 0}, "structure_from_the_learned_potentials": {"cell_angstrom": [10.5, 10.5, 29.0], "elements": "Si O O O O O O O O O Si O Si O O Si Si Si O O O O Si O O O O O Si O O Si O O O Si Si O O O O O O O O Si O Si O O Si Si Si O Si Si Si Si O O Si O O Si O O O Si O O Si O O O Hf Hf Hf O O Hf Hf O O O O Hf O O O Hf O O Hf O O O Hf O O Hf Hf Hf O Hf O O O O Hf O Hf O O O Hf Hf O O O O Hf O Hf O Hf O O O O Hf O O O O O O O Hf O O O O Hf Hf O O Dy O Ce O O Dy O Ce Dy Dy Dy Dy O O O O O O O", "tags": "101111111000101100001001001001001111110001001000101111111000110011000111211211111111222211121212121221211221222221112122212122121222112111211222111111111111111111111", "positions_angstrom": [[9.256, 2.925, 10.399], [1.604, 3.578, 8.459], [8.99, 1.789, 9.283], [2.09, 0.682, 12.104], [7.894, 5.371, 12.148], [8.237, 9.728, 9.709], [7.786, 1.742, 14.018], [9.104, 4.479, 10.028], [5.765, 9.268, 10.239], [5.848, 6.997, 8.822], [1.526, 3.075, 6.926], [8.261, 9.441, 5.195], [8.4, 1.25, 12.641], [1.726, 1.472, 6.861], [10.068, 6.736, 11.408], [0.676, 7.912, 11.432], [8.939, 3.014, 5.841], [4.393, 4.19, 6.868], [9.164, 0.213, 7.318], [5.529, 4.785, 5.81], [0.355, 2.823, 10.77], [5.599, 0.946, 6.023], [9.341, 0.075, 5.7], [1.506, 0.902, 9.397], [7.541, 5.536, 7.379], [2.897, 3.779, 6.262], [2.316, 4.82, 12.728], [0.413, 10.182, 5.438], [8.28, 0.438, 8.638], [4.143, 6.804, 13.274], [4.138, 5.215, 8.101], [7.196, 8.347, 5.827], [2.11, 7.188, 11.571], [7.289, 8.073, 11.889], [2.843, 2.771, 10.746], [0.88, 0.008, 13.051], [1.624, 9.759, 9.27], [5.734, 3.96, 14.194], [1.435, 9.415, 7.678], [3.192, 10.084, 5.79], [8.231, 4.339, 5.138], [10.006, 0.869, 12.76], [5.116, 2.912, 7.564], [6.744, 0.899, 8.353], [8.239, 6.766, 9.653], [7.1, 5.345, 5.82], [7.702, 2.66, 6.865], [7.386, 6.855, 8.323], [3.062, 9.269, 9.851], [7.171, 6.848, 5.139], [1.587, 2.502, 9.754], [4.907, 5.839, 9.364], [3.434, 1.547, 11.671], [8.384, 2.58, 11.699], [4.49, 10.009, 9.652], [8.795, 5.853, 10.905], [7.218, 9.369, 10.983], [1.708, 10.411, 6.422], [7.702, 8.119, 7.356], [9.097, 1.572, 5.049], [4.579, 2.879, 14.476], [0.541, 8.982, 12.669], [4.488, 10.1, 8.019], [6.295, 1.896, 7.162], [0.571, 8.863, 10.097], [1.374, 0.346, 14.528], [5.653, 8.899, 5.845], [4.717, 10.113, 6.41], [10.487, 3.394, 6.352], [4.066, 2.129, 13.036], [2.646, 6.412, 12.923], [4.931, 5.486, 10.845], [4.638, 5.974, 23.951], [4.962, 1.737, 15.603], [7.883, 7.858, 16.31], [6.077, 9.477, 22.424], [9.747, 2.698, 17.653], [0.914, 4.204, 18.399], [8.736, 2.495, 19.567], [7.659, 0.721, 19.706], [2.322, 7.629, 19.868], [3.918, 8.153, 18.92], [6.301, 2.417, 20.323], [6.271, 6.065, 20.23], [2.196, 5.976, 23.899], [0.827, 2.476, 22.419], [9.889, 9.476, 23.95], [4.962, 0.727, 22.133], [6.424, 7.589, 17.887], [4.954, 2.454, 18.763], [3.643, 0.812, 18.3], [10.211, 7.726, 22.136], [2.038, 4.485, 16.635], [4.963, 7.725, 22.137], [3.162, 9.372, 16.345], [10.212, 4.227, 22.134], [10.103, 9.549, 18.124], [2.196, 2.476, 23.892], [8.893, 9.54, 19.751], [8.743, 4.224, 23.528], [6.08, 2.476, 22.429], [7.629, 4.288, 19.745], [9.889, 5.975, 23.95], [7.531, 7.707, 19.778], [3.411, 5.805, 19.891], [4.962, 4.224, 22.136], [2.238, 0.723, 21.937], [8.78, 6.02, 20.115], [0.828, 5.977, 22.424], [2.197, 9.479, 23.897], [3.49, 4.223, 23.525], [7.448, 2.478, 23.906], [7.49, 4.221, 21.943], [9.753, 8.872, 16.239], [2.326, 4.112, 19.875], [10.217, 6.001, 18.603], [7.49, 0.731, 21.944], [1.03, 2.413, 20.304], [7.489, 7.725, 21.942], [4.638, 9.475, 23.948], [3.49, 0.724, 23.522], [8.892, 4.55, 18.104], [6.077, 5.974, 22.426], [6.262, 0.935, 18.165], [3.492, 7.724, 23.526], [7.447, 9.479, 23.897], [6.372, 9.475, 20.202], [2.24, 4.227, 21.938], [0.874, 2.752, 16.275], [8.742, 7.725, 23.526], [9.891, 2.474, 23.948], [10.211, 0.725, 22.132], [1.405, 9.514, 20.291], [3.434, 3.776, 18.007], [4.638, 2.473, 23.951], [7.464, 6.44, 14.966], [3.574, 2.487, 20.224], [2.178, 0.862, 19.798], [7.448, 5.977, 23.899], [0.969, 5.98, 20.278], [0.982, 7.849, 18.323], [2.24, 7.725, 21.942], [0.827, 9.476, 22.423], [8.743, 0.725, 23.527], [10.086, 4.016, 13.776], [0.538, 5.895, 16.567], [5.009, 9.492, 17.689], [3.093, 3.396, 15.075], [1.741, 7.769, 16.013], [8.418, 2.931, 16.224], [4.414, 0.817, 10.627], [2.465, 1.021, 16.291], [0.994, 0.582, 18.072], [1.251, 3.188, 13.385], [4.848, 5.999, 18.315], [6.185, 6.524, 12.902], [7.984, 4.148, 14.403], [7.196, 1.092, 16.031], [1.678, 6.877, 14.155], [3.205, 6.181, 16.708], [6.104, 4.116, 18.366], [8.88, 7.56, 18.134], [6.748, 9.438, 16.03], [7.454, 0.14, 11.97], [8.85, 0.708, 17.715]]}, "structure_after_r2SCAN": {"cell_angstrom": [10.5, 10.5, 29.0], "elements": "Si O O O O O O O O O Si O Si O O Si Si Si O O O O Si O O O O O Si O O Si O O O Si Si O O O O O O O O Si O Si O O Si Si Si O Si Si Si Si O O Si O O Si O O O Si O O Si O O O Hf Hf Hf O O Hf Hf O O O O Hf O O O Hf O O Hf O O O Hf O O Hf Hf Hf O Hf O O O O Hf O Hf O O O Hf Hf O O O O Hf O Hf O Hf O O O O Hf O O O O O O O Hf O O O O Hf Hf O O Dy O Ce O O Dy O Ce Dy Dy Dy Dy O O O O O O O", "tags": "101111111000101100001001001001001111110001001000101111111000110011000111211211111111222211121212121221211221222221112122212122121222112111211222111111111111111111111", "positions_angstrom": [[9.252, 2.957, 10.308], [1.604, 3.578, 8.459], [9.03, 1.811, 9.193], [2.052, 0.755, 12.052], [7.833, 5.361, 12.056], [8.222, 9.742, 9.716], [7.707, 1.885, 13.852], [9.13, 4.518, 9.959], [5.733, 9.25, 10.217], [5.848, 6.997, 8.822], [1.526, 3.075, 6.926], [8.261, 9.441, 5.195], [8.312, 1.313, 12.509], [1.726, 1.472, 6.861], [10.029, 6.766, 11.41], [0.636, 7.936, 11.385], [8.939, 3.014, 5.841], [4.393, 4.19, 6.868], [9.164, 0.213, 7.318], [5.529, 4.785, 5.81], [0.336, 2.84, 10.741], [5.599, 0.946, 6.023], [9.341, 0.075, 5.7], [1.472, 0.913, 9.377], [7.541, 5.536, 7.379], [2.897, 3.779, 6.262], [2.324, 4.806, 12.524], [0.413, 10.182, 5.438], [8.28, 0.438, 8.638], [4.049, 6.886, 13.188], [4.138, 5.215, 8.101], [7.196, 8.347, 5.827], [2.07, 7.207, 11.44], [7.269, 8.059, 11.85], [2.849, 2.791, 10.679], [0.8, 0.082, 12.943], [1.596, 9.774, 9.261], [5.683, 4.145, 13.985], [1.435, 9.415, 7.678], [3.192, 10.084, 5.79], [8.231, 4.339, 5.138], [9.917, 0.904, 12.6], [5.116, 2.912, 7.564], [6.744, 0.899, 8.353], [8.257, 6.796, 9.629], [7.1, 5.345, 5.82], [7.702, 2.66, 6.865], [7.386, 6.855, 8.323], [3.03, 9.29, 9.848], [7.171, 6.848, 5.139], [1.57, 2.507, 9.739], [4.886, 5.857, 9.363], [3.425, 1.583, 11.62], [8.278, 2.594, 11.517], [4.466, 10.01, 9.648], [8.787, 5.864, 10.873], [7.18, 9.365, 10.97], [1.708, 10.411, 6.422], [7.702, 8.119, 7.356], [9.097, 1.572, 5.049], [4.566, 3.037, 14.323], [0.544, 9.024, 12.617], [4.488, 10.1, 8.019], [6.295, 1.896, 7.162], [0.514, 8.892, 10.058], [1.237, 0.44, 14.424], [5.653, 8.899, 5.845], [4.717, 10.113, 6.41], [10.487, 3.394, 6.352], [4.099, 2.159, 12.956], [2.593, 6.4, 12.78], [4.93, 5.502, 10.844], [4.499, 6.106, 23.634], [4.969, 1.969, 15.509], [7.826, 7.992, 16.054], [5.938, 9.609, 22.107], [9.729, 2.788, 17.456], [0.83, 4.313, 18.093], [8.633, 2.62, 19.304], [7.555, 0.84, 19.436], [2.226, 7.75, 19.559], [3.827, 8.27, 18.63], [6.183, 2.555, 20.008], [6.142, 6.189, 19.919], [2.058, 6.108, 23.583], [0.688, 2.608, 22.102], [9.75, 9.608, 23.634], [4.823, 0.859, 21.816], [6.352, 7.698, 17.596], [4.867, 2.581, 18.438], [3.558, 0.905, 18.044], [10.072, 7.858, 21.819], [1.951, 4.665, 16.359], [4.824, 7.857, 21.82], [3.106, 9.539, 16.057], [10.074, 4.359, 21.818], [10.034, 9.674, 17.925], [2.058, 2.609, 23.575], [8.784, 9.654, 19.516], [8.604, 4.357, 23.211], [5.941, 2.608, 22.112], [7.517, 4.416, 19.447], [9.75, 6.108, 23.634], [7.416, 7.834, 19.489], [3.301, 5.934, 19.572], [4.824, 4.357, 21.82], [2.099, 0.856, 21.62], [8.656, 6.15, 19.82], [0.689, 6.109, 22.108], [2.058, 9.612, 23.58], [3.352, 4.356, 23.208], [7.309, 2.611, 23.59], [7.352, 4.354, 21.627], [9.686, 9.027, 16.002], [2.242, 4.237, 19.572], [10.105, 6.127, 18.311], [7.351, 0.863, 21.627], [0.912, 2.548, 19.978], [7.35, 7.858, 21.626], [4.499, 9.607, 23.631], [3.352, 0.856, 23.205], [8.826, 4.646, 17.846], [5.938, 6.107, 22.11], [6.173, 1.048, 17.897], [3.353, 7.856, 23.209], [7.308, 9.611, 23.58], [6.235, 9.602, 19.87], [2.102, 4.36, 21.621], [0.815, 2.944, 15.884], [8.603, 7.857, 23.21], [9.752, 2.607, 23.631], [10.072, 0.857, 21.816], [1.234, 9.656, 19.931], [3.343, 3.912, 17.698], [4.499, 2.605, 23.634], [7.408, 6.503, 14.792], [3.473, 2.623, 19.91], [2.076, 1.005, 19.507], [7.309, 6.109, 23.582], [0.858, 6.118, 19.958], [0.92, 7.988, 17.999], [2.101, 7.858, 21.625], [0.688, 9.608, 22.106], [8.604, 0.858, 23.21], [9.99, 4.121, 13.461], [0.411, 6.035, 16.315], [4.945, 9.611, 17.425], [3.066, 3.534, 14.859], [1.638, 7.94, 15.738], [8.432, 3.002, 16.017], [4.404, 0.828, 10.595], [2.433, 1.193, 16.075], [0.888, 0.813, 17.764], [1.172, 3.261, 13.304], [4.763, 6.126, 18.013], [6.094, 6.504, 12.83], [7.955, 4.258, 14.265], [7.168, 1.189, 15.854], [1.559, 6.776, 13.98], [3.09, 6.363, 16.439], [6.018, 4.242, 18.044], [8.815, 7.727, 17.884], [6.681, 9.552, 15.766], [7.363, 0.149, 11.946], [8.769, 0.808, 17.516]]}, "notes_on_the_results": {"known_limit": "Where our DFT code holds a lanthanide's 4f shell in the core, it uses pslibrary's PAW files with an added f projector. That projector was set by agreement with VASP, so a repeat in VASP isn't wholly independent. "}, "run_times": ["melt and quench of 2 cells with the learned potential PET-MAD, 64 runs (165 atoms): 2,135 to 6,013 s each on 4 vCPUs (AMD EPYC, Intel Xeon).", "r²SCAN relaxation in our DFT code, 128 runs (165 atoms): 300 to 4,334 s each on 16 vCPUs (AMD EPYC, Intel Xeon).", "HSE06 single point in our DFT code, 4 runs (165 atoms): 596 to 1,143 s each on 16 vCPUs (AMD EPYC, Intel Xeon)."]}